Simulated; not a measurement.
{"step": "H2* + F* → HF* + H*", "face": "tetragonal WSi₂(112)", "about": "Part of a network of reactions for the thermal atomic layer deposition of WSi2 on itself. The slab was cut from the crystal at rev-vdW-DF2's lattice (a = 3.226, c = 7.858 Å), and is 8.4 Å thick, with its lowest 57% of atoms held and Si outermost. In rev-vdW-DF2 it had the lowest surface energy of 19 endings of 9 low-index faces that aren't polar, each in its smallest cell, at chemical potentials midway between those of the film's equilibria with its two neighbouring solids. In rev-vdW-DF2's tests of this slab with Cl, CO and an adatom, a finer k-mesh than the energies' moved an energy of adsorption by up to 0.005 eV (0.3%), a wider cell (where the site was the same) by 0.04 eV (2.4%), and more held layers by 0.09 eV (5.5%), where the percentages are of those energies' mean size. Its outer atoms shift off their symmetric places, in patterns that lie within 0.02 eV a cell of one another. The film is taken to be this form of the crystal, though it may grow in another, or be amorphous.", "method": "Plane-wave PAW DFT in our DFT code. rev-vdW-DF2 made the structures and vibrations, from starts that learned potentials proposed, and r²SCAN+rVV10, optB88-vdW and RPBE are single points on those structures. optB88-vdW is close kin to rev-vdW-DF2, so their agreement shows little, and RPBE has no dispersion, so it binds large fragments too weakly. A star marks what is adsorbed. Each fragment is alone in its cell on a clean face, where a film that grows is crowded and rough. Energies are electronic, with no zero-point energy unless they say so. The slab is W24Si60, with its lowest 48 atoms held, in a cell of 1.24 nm² by 25 Å, with a dipole correction. Its k-mesh is 2×2 shifted for structures and 3×3 for energies, which are extrapolated from a Gaussian smearing of 0.2 eV. Each energy had a search for lower electronic states. rev-vdW-DF2's also tested for a magnet, and the other methods have spin only where it found one. Wavenumbers are with the slab held still, so by the reduced mass the stretch of a bond to one of its atoms is too low, by up to about half where that atom is much the lighter. Reactants and products are each at their lowest found, and apart, from runs that aren't among those timed here. For a metal complex that any cycle doses, a whole silane, H2, O2, O3 and N2O, that is only among the forms in which it lands from the gas. Atoms count as bonded within 1.22 times the sum of their covalent radii plus 0.1 Å, and hollows of different stacking aren't told apart.", "search": "The learned potential PET-MAD began 18 scans and 40 guesses with the bonds half made, and refined the lowest, which it also tried at 24 other places. Another learned potential climbed from 32 copies of the lowest tops. DFT tried 4 of the lowest paths, and a lower one may exist. Moves between sites and conformers are taken to be faster than the step. One calculator jumped between all these structures, which is the likely cause of any warning on its trajectory's energy.", "known_errors": ["Against 15 barriers of small molecules on Ru, Rh, Ir and NiAl, derived from measurements (three are those of functionals that match molecular beams, one of them RPBE), the mean absolute error was 0.41 eV (46% of the mean size) in rev-vdW-DF2, 0.50 (55%) in r²SCAN+rVV10, 0.35 (39%) in optB88-vdW and 0.16 (18%) in RPBE. On average rev-vdW-DF2 put the 7 from the gas 0.56 eV (77%) too low, the 5 splittings on the surface 0.29 eV (31%) too low and the 3 recombinations 0.28 eV (22%) too high. In rev-vdW-DF2, 29 differences between them of over 0.2 eV (0.87 on average) were 58% off, and 86% had the right sign. So rev-vdW-DF2 missed our pass mark (0.2 eV and 25%, with differences under 50% off and 85% right in sign). RPBE met it. Trends between faces are barely tested. No measured case had a halogen, a precursor or a large ligand, or was on Mo or a silicide.", "A random 162 steps were searched again on PET-MAD alone, about three times as hard and from another seed. In rev-vdW-DF2 its top was over 0.1 eV lower (about 14% of a typical barrier) in 24, and that much higher in 11. Only 10 of the lower ones were converged saddles that lead to the products, and those were at most 0.5 eV lower.", "As a test of the program alone, VASP made r²SCAN+rVV10 single points on the same structures for 1099 steps of smaller fragments without spin. Its barriers differed from our DFT code's by a mean 0.004 eV (0.6% of their mean size), and by at most 0.03."], "outcome": "The top is a saddle that was converged on DFT's forces, with a negative curvature along its mode. DFT relaxations from its two sides gave the structures before and after it. Those could stop at 0.05 eV/Å, so either may be a shelf and no true minimum.", "top_above_the_reactants_eV": {"rev-vdW-DF2": 1.69, "r²SCAN+rVV10": 1.73, "optB88-vdW": 1.78, "RPBE": 1.82, "range": "0.13 eV, 7% of their mean size (0.09 eV without RPBE)"}, "reaction_energy_eV": {"rev-vdW-DF2": 1.0, "r²SCAN+rVV10": 1.0, "optB88-vdW": 1.06, "RPBE": 0.96, "range": "0.10 eV, 10% of their mean size (0.06 eV without RPBE)", "signs": "agree"}, "rates": {"about": "By transition-state theory, at kT/h over the highest in free energy of the top and the two sides, with no tunnelling, diffusion or count of equivalent paths. Where two fragments meet, a constant is per site, and is to be multiplied by both coverages. The adsorbate's atoms vibrate harmonically on a rigid slab, with imaginary modes and those under 50 cm⁻¹ raised to that, which understates the entropy of what is loosely bound.", "°C": [200, 300, 400], "forward": {"rev-vdW-DF2_zero_point_change_to_the_top_eV": 0.04, "rev-vdW-DF2_prefactor_over_the_top_at_300_°C_per_s": "7.1e+09", "log10_rate_constant_per_s": {"rev-vdW-DF2": [-8.5, -5.4, -3.3], "r²SCAN+rVV10": [-8.9, -5.8, -3.6], "optB88-vdW": [-9.3, -6.2, -3.9], "RPBE": [-9.8, -6.5, -4.2], "range": [1.3, 1.1, 0.9], "range_without_RPBE": [0.8, 0.8, 0.6]}}, "backward": {"rev-vdW-DF2_zero_point_change_to_the_top_eV": -0.08, "rev-vdW-DF2_prefactor_over_the_top_at_300_°C_per_s": "1.9e+11", "log10_rate_constant_per_s": {"rev-vdW-DF2": [4.8, 5.9, 6.6], "r²SCAN+rVV10": [4.4, 5.5, 6.3], "optB88-vdW": [4.6, 5.7, 6.5], "RPBE": [3.0, 4.4, 5.4], "range": [1.8, 1.5, 1.2], "range_without_RPBE": [0.4, 0.4, 0.3]}}}, "in_rev-vdW-DF2": {"apart": {"H2*": "no bond to the slab", "F*": "F to 1 Si", "HF*": "no bond to the slab", "H*": "H to 1 Si"}, "along_the_path": {"before": {"eV_against_the_top_on_the_structures_mesh": -0.96, "parting_H1–H2_Å": 0.75, "forming_H2–F3_Å": 2.69, "bonded": "F to 1 Si"}, "top": {"eV_against_the_top_on_the_structures_mesh": 0.0, "parting_H1–H2_Å": 0.98, "forming_H2–F3_Å": 1.24, "bonded": "H to 1 Si; F to 1 Si"}, "after": {"eV_against_the_top_on_the_structures_mesh": -0.63, "parting_H1–H2_Å": 1.66, "forming_H2–F3_Å": 0.94, "bonded": "H to 1 Si"}}, "at_the_top": {"bonds_to_the_slab_Å": {"H1–Si(s)": [1.7], "F3–Si(s)": [1.94]}, "own_bonds_Å": {"H1–H2": 0.98, "H2–F3": 1.24}, "bader_charge_e": -0.8, "bader_charges_e": {"H1": -0.48, "H2": 0.45, "F3": -0.78}, "work_function_eV": {"clean": 4.63, "with_it": 4.57}, "largest_move_of_a_slab_atom_Å": 0.2, "wavenumbers_cm-1": "790i 115 206 417 466 987 1055 1487 1579", "structure_Å": "H1 0.00 0.00 1.65; H2 -0.96 0.20 1.68; F3 -2.15 0.53 1.60; Si(s) 0.41 -0.06 0.00; Si(s) -2.26 0.73 -0.33"}}, "run_times": ["a search for a fragment's poses with the learned potential PET-MAD (86 atoms): 230 s on 16 vCPUs (AMD EPYC).", "a search for a step's saddles with the learned potential PET-MAD (87 atoms): 824 s on 16 vCPUs (Intel Xeon).", "rev-vdW-DF2 search for a saddle and its ends in our DFT code, with the learned potential PET-MAD choosing the steps, 2 runs (87 atoms): 547 to 658 s each on 16 vCPUs (AMD EPYC).", "rev-vdW-DF2 relaxation of a slab in our DFT code (84 atoms): 26 s on 16 vCPUs (AMD EPYC).", "rev-vdW-DF2 single point on a slab in our DFT code, with a search for lower electronic states, 3 runs (84 to 87 atoms): 16 to 201 s each on 16 vCPUs (AMD EPYC).", "r²SCAN+rVV10 single point on a slab in our DFT code, with a search for lower electronic states, 2 runs (84 to 87 atoms): 82 to 128 s each on 16 vCPUs (AMD EPYC).", "optB88-vdW single point on a slab in our DFT code, with a search for lower electronic states, 2 runs (84 to 87 atoms): 29 to 36 s each on 16 vCPUs (AMD EPYC).", "RPBE single point on a slab in our DFT code, with a search for lower electronic states, 2 runs (84 to 87 atoms): 19 to 34 s each on 16 vCPUs (AMD EPYC).", "searches for saddles and their ends with a learned potential, and not DFT (87 atoms): 14 s on one shared H100.", "rev-vdW-DF2 force constants of an adsorbate by finite differences in our DFT code (87 atoms): 375 s on 16 vCPUs (AMD EPYC)."]}